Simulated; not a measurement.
{"formula": "CaAl2O4", "space_group": "P2_1/m", "property": "doping limits", "method": {"name": "r²SCAN supercells of the charged native defects, at one k-point, corrected for their size, and set against HSE06's band edges", "program": "VASP 6.6.1, with our DFT code for the band edges and the permittivity, and pydefect 0.10.1 for the correction", "known_error": "Where two crystals' limits differed by 0.75 eV or more, the one with the lower value had reached the higher measured carrier density in 26 of 26 p-type pairs, mostly against three oxides, and 36 of 47 n-type ones, and in wide gaps the limits can be too hopeful by 0.7 eV or more."}, "notes": ["The limits are from vacancies of Ca, Al and O; interstitial Ca, Al and O; the antisites O on Ca, O on Al, Ca on O, Al on O, Al on Ca and Ca on Al. Of the sites of O, only three were calculated. Net charges are in brackets, with any spin. With its electrons paired, each is taken at its usual charges, or, if it has none, at growing charges of both signs, up to one that is too great for it, and beyond 4 only as far as its ions' full charges lead. Unpaired electrons are tried where one of those states has a level for them. A listed state needn't be the defect's stable one anywhere in the gap, and at a high charge may include carriers that the host traps beside it. The supercell has 112 atoms, and its images lie 11.0 Å apart. There, at one mean-value k-point, away from Γ, VASP relaxed 130 defect structures with PBEsol, and then, with r²SCAN, each defect's best at each charge that it held. A relaxation stops, often at its first step in the second functional, once it is predicted to gain under 4 meV more in the first or 8 meV in the second, and that gain is counted. One that runs out of steps may have up to 50 meV left. The size correction (after Kumagai and Oba) uses a static permittivity of 8.9 to 10.4 by axis.", "A limit is the Fermi level at which the first of these native defects costs nothing, and says nothing of whether a dopant dissolves or is shallow.", "The remaining notes are on the crystal's structure and ground state.", "The gap in r²SCAN is typically 20 to 30% too narrow, by our tests."], "caution": "Some of these results are doubtful; see the notes after them.", "values": {"host_band_gap_eV": 6.88, "p_type_limit_above_valence_band_eV": 0.8, "n_type_limit_below_conduction_band_eV": 1.21, "growth_for_these_limits": "the best for each doping"}, "structure": {"cell": {"a": 5.559, "b": 3.762, "c": 7.052, "beta": 101.4}, "sites": [["Ca", "2e", 0.2312, 0.25, 0.4282], ["Al", "2e", 0.3464, 0.25, 0.8712], ["Al", "2e", 0.8442, 0.25, 0.8877], ["O", "2e", 0.0424, 0.25, 0.6969], ["O", "2e", 0.1433, 0.25, 0.0746], ["O", "2e", 0.5568, 0.25, 0.6934], ["O", "2e", 0.6421, 0.25, 0.0715]], "relaxed_in": "r²SCAN", "starting_structure": "a calculated one from the Materials Project"}, "ground_state": {"method": "r²SCAN", "program": "our DFT code", "energy_above_hull_meV_per_atom": 0, "magnetic_order": "none"}, "notes_on_the_results": {"notes": ["Aligned by the mean electrostatic potential, HSE06's valence-band top lies 0.81 eV below r²SCAN's, and its conduction-band bottom 0.36 eV above r²SCAN's, whose gap is 5.71 eV with the supercell's settings. The chemical potentials are bounded by the crystal's competing phases, calculated in our DFT code with r²SCAN at 0 K, and by O₂ at 1000 K and 1 bar, with free energies from CODATA and the NIST-JANAF tables. Any lower form of its own formula is ignored.", "p-type limit: 0.80 eV, counted from the valence-band top into the gap. With the Fermi level there, the O vacancy (2+) costs nothing. This is in the growth that favours p-type doping most, with chemical potentials, counted from the elements at 0 K, of −5.39 eV for Ca, −6.75 eV for Al and −1.10 eV for O, in equilibrium with O₂ gas at 1000 K and 1 bar and solid Ca₅Al₆O₁₄ from the Materials Project.", "In that growth, with the Fermi level at the valence-band top, the formation energies, in the order in which the donors would pin it, are −1.60 eV for the O vacancy (2+), −0.30 eV for interstitial Ca (2+), 0.09 eV for Ca on O (4+), 0.28 eV for Al on O (5+), 0.18 eV for interstitial Al (3+), 2.31 eV for Al on O (4+, spin 1/2), 2.45 eV for Ca on O (3+, spin 1/2), 1.10 eV for Al on Ca (+), 4.73 eV for Al on O (3+), 3.44 eV for interstitial Al (2+, spin 1/2), 2.00 eV for the O vacancy (+, spin 1/2), 5.33 eV for O on Ca (2+), 5.67 eV for Ca on O (2+), 8.61 eV for Al on O (2+, spin 1/2), 5.44 eV for interstitial Ca (+, spin 1/2), 5.59 eV for O on Ca (+, spin 1/2), 6.57 eV for O on Al (+, spin 1), 11.48 eV for Ca on O (+, spin 1/2) and 12.73 eV for Al on O (+). Around the O vacancy (2+), its 4 nearest Al (at first 1.88 to 1.94 Å away) move about 0.2 Å outwards.", "n-type limit: 1.21 eV, counted from the conduction-band bottom into the gap. With the Fermi level there, the Ca vacancy (2−) costs nothing. This is in the growth that favours n-type doping most, with chemical potentials, counted from the elements at 0 K, of −0.94 eV for Ca, −0.07 eV for Al and −5.55 eV for O, in equilibrium with solid Ca₅Al₆O₁₄ from the Materials Project and solid CaAl₂ from the Materials Project.", "In that growth, with the Fermi level at the conduction-band bottom, the formation energies, in the order in which the acceptors would pin it, are −2.42 eV for the Ca vacancy (2−), −3.19 eV for the Al vacancy (3−), −1.09 eV for O on Al (5−), −0.84 eV for O on Ca (4−), 0.04 eV for Ca on Al (2−, spin 1/2), 0.28 eV for interstitial O (2−), 0.18 eV for Ca on Al (−), 0.88 eV for O on Al (4−, spin 1/2), 1.21 eV for the Al vacancy (2−, spin 1/2), 1.90 eV for O on Ca (3−, spin 1/2), 5.43 eV for Al on O (3−), 5.54 eV for O on Al (3−), 7.93 eV for Ca on O (4−), 7.04 eV for Ca on O (3−, spin 1/2), 4.87 eV for O on Ca (2−), 5.25 eV for Al on O (2−, spin 1/2), 3.33 eV for interstitial O (−, spin 1/2), 7.53 eV for Ca on O (2−), 4.01 eV for the Ca vacancy (−, spin 1/2), 8.82 eV for O on Al (2−, spin 1/2), 6.15 eV for Al on O (−), 7.37 eV for Ca on O (−, spin 1/2), 9.14 eV for O on Ca (−, spin 1/2) and 13.38 eV for O on Al (−). Where a defect costs more at a greater charge, by these energies it never takes that charge with the Fermi level in the gap. Around the Ca vacancy (2−), its 7 nearest O (at first 2.33 to 2.47 Å away) move about 0.1 Å outwards.", "HSE06 often falls short in a gap this wide. DD-RSH-CAM, a hybrid whose exact exchange follows the crystal's screening in r²SCAN, puts the band edges 8.8 eV apart, by our DFT code and without spin–orbit coupling. In oxides that is often 0.5 eV or more too wide. With its edges in place of HSE06's, the same defects would give a p-type limit of 2.20 eV and an n-type limit of 1.70 eV. In our tests on four oxides and nitrides, published n-type limits lay within about 0.2 eV of DD-RSH-CAM's, and three p-type ones between the two hybrids'.", "O on Ca (4+), O on Ca (3+), O on Al (3+), O on Al (2+) and Al on Ca (2+) are left out, since each doesn't hold that charge here, and takes electrons from the valence band or from distant atoms. Whether a defect holds a charge was tested only in PBEsol or r²SCAN, so a state that is left out might be held with the Fermi level between r²SCAN's band edge and HSE06's. The p-type limit lies beyond r²SCAN's own band edge, so such a state could pin the Fermi level sooner. One of the runs for each of O on Al (−) and O on Al (3−) gave no usable energy, so a cheaper form may have been missed. A hole or an electron in a wide orbital that is made of a band's own states is taken to move with that band's edge from r²SCAN to HSE06. The formation energies above include that change, which is 0.81 eV for the Ca vacancy (−, spin 1/2)."]}, "run_times": {"this_property": ["Our DFT code, r²SCAN single point (14 atoms, 60 k-points): 4 s on 4 vCPUs (AMD EPYC).", "Our DFT code, HSE06 single point with band energies (14 atoms, 36 k-points, bands at 4 k-points): 27 s on 16 vCPUs (AMD EPYC).", "Our DFT code, r²SCAN single point with band energies (14 atoms, 128 k-points, bands at 4 k-points): 10 s on 4 vCPUs (AMD EPYC).", "Our DFT code, r²SCAN DFPT Γ-point phonons, permittivity and Born charges with their ground state (14 atoms, 60 k-points, further k-points of its own for the field's response): 17 s on 16 vCPUs (AMD EPYC).", "pydefect, finite-size charge corrections, 174 runs: 1 to 4 s each on 4 vCPUs, summing to 6.5 min.", "Our DFT code, r²SCAN DFPT permittivity and Born charges with their ground state (14 atoms, 60 k-points, further k-points of its own for the field's response): 9 s on 16 vCPUs (AMD EPYC).", "Our DFT code, RPA@r²SCAN dielectric matrix at one q-point with its ground state (14 atoms, 4 k-points, 1,298 empty bands, 150 eV screening cutoff): 14 s on 16 vCPUs (AMD EPYC).", "Our DFT code, DD-RSH-CAM single point (14 atoms, 36 k-points): 20 s on 16 vCPUs (AMD EPYC).", "Our DFT code, DD-RSH-CAM's screened stand-in single point with band energies (14 atoms, 36 k-points, bands at 4 k-points): 32 s on 16 vCPUs (AMD EPYC).", "Its runs, timed or not, include those on the perfect crystal, and any on an element, but not those behind its hull of competing phases."]}}